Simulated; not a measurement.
{"formula": "SrVSi2O7", "space_group": "Cmcm", "property": "magnetic ground state among collinear orders", "method": {"name": "r²SCAN+U (U = 1 eV on V)", "program": "dft", "known_error": "On oxides and halides with a U in our tests, it told rightly whether a magnet has a net moment or is an antiferromagnet in 158 of 184, missed measured ordered moments by 0.3 μB on average, and gave an order to 10 of 11 that really have none."}, "notes": ["The moments are spins alone, and a site's is that within a sphere whose radius is about 0.4 of its atom's shortest bond.", "A label such as O2 counts that element's sites, in the structure's order.", "A U can give moments to a compound with one d electron that really has none, as it does the metal SrVO₃, and VO₂, whose ions really pair."], "caution": "Some of these results are doubtful; see the notes after them.", "structure": {"cell": {"a": 5.311, "b": 14.597, "c": 7.034}, "sites": [["Sr", "4c", 0, 0.2956, 0.25], ["V", "4c", 0, 0.6077, 0.25], ["Si", "8f", 0, 0.1086, 0.5237], ["O", "4a", 0, 0, 0], ["O", "4c", 0, 0.4976, 0.25], ["O", "4c", 0, 0.8617, 0.25], ["O", "16h", 0.2523, 0.1537, 0.062]], "relaxed_in": "r²SCAN+U (U = 1 eV on V)", "starting_structure": "a measured one from the Crystallography Open Database"}, "values": {"magnetic_order": "antiferromagnetic", "kind_of_order_is_decided_in_this_method": true, "net_moment_μB_per_formula_unit": 0.0, "site_moments_μB": {"V": [0.72, -0.72], "O2": [0.11, -0.11]}, "list_of_orders": [{"order": "the ground state's order (spins opposed in all of the V–V pairs at 4.72 Å, all at 5.31 Å and half at 6.06 Å)", "energy_meV_per_magnetic_atom": -1.6}, {"order": "spins opposed in half of the V–V pairs at 4.72 Å, all at 5.31 Å and half at 6.06 Å", "energy_meV_per_magnetic_atom": -1.6}, {"order": "spins opposed in none of the V–V pairs at 4.72 Å, all at 5.31 Å and half at 6.06 Å", "energy_meV_per_magnetic_atom": -1.6}, {"order": "spins opposed in all of the V–V pairs at 4.72 Å, none at 5.31 Å and none at 6.06 Å", "energy_meV_per_magnetic_atom": -0.2}, {"order": "parallel spins", "energy_meV_per_magnetic_atom": 0}]}, "ground_state": {"method": "r²SCAN+U", "program": "dft", "energy_above_hull_meV_per_atom": 0}, "notes_on_the_results": {"notes": ["By their coarse meshes of k-points, the list's energies can be several meV off.", "Spins are opposed in all of the V–V pairs at 4.72 Å and in all at 5.31 Å. The spins form (110) layers 1.1 to 3.9 Å apart, two up and two down.", "This is the lowest state found from nine collinear starts. The list's distances and energies, per V, are from rougher runs with fewer k-points, on the structure relaxed from parallel spins. With the full k-points, and relaxed only where that promised a gain, this state lies 1.6 meV per V below parallel spins. The list leaves out further states, from −0.1 up.", "The electrons with a U may settle in several states, and this is the lowest that a search found in this cell."]}}